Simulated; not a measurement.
{"formula": "PbTi4S8", "space_group": "R-3m", "property": "relaxed structure and formation energy", "method": {"name": "r²SCAN", "program": "dft", "known_error": "On compounds other than oxides and halides in our tests, it missed measured formation enthalpies by 0.06 eV per atom and volumes by 1.6% on average. Its competing phases and elements may have used any of our builds. Put on one zero, their energies agreed within 0.13 meV per atom in nine of ten, but about one magnetic run in fifty ended in another state."}, "notes": ["A learned potential took the relaxation's first steps, and DFT finished it. No distortion of lower symmetry was looked for, except any that an order of spins or orbitals brings, so the crystal may be unstable against one.", "The values with spin–orbit coupling rest on a further run, with no atom moved and the spins started along c. All the others leave it out. In our tests on four compounds of Pb, formation energies lay 0.12 eV per atom below measured enthalpies on average without the coupling, and 0.03 below with it.", "The hull is built from a list of measured and predicted phases of these elements, in the same method. Most of those were relaxed by a learned potential and then loosely by DFT, which in a few left the potential's cell as it was.", "In our tests the cohesive energies of 22 transition metals missed by 0.4 eV per atom on average, and a compound carries its elements' errors in proportion.", "Without spin–orbit coupling, which lowers free atoms of Tl, Pb, Bi and Po, the cohesive energy is too high.", "The states at the Fermi level are averaged over about 0.1 eV.", "A label such as Ti1 counts that element's sites, in the structure's order.", "The formation energy is relative to fcc Pb, ω-Ti (lower in r²SCAN than its usual form) and orthorhombic S₈.", "Without a U, r²SCAN can turn an insulating sulfide or selenide with moments into a metal, as r²SCAN did GaV₄S₈ in our tests, though most such metals had no gap in HSE06 either.", "r²SCAN can give a metal moments that are too large, or that the real one lacks, and can choose the wrong order."], "caution": "Some of these results are doubtful; see the notes after them.", "values": {"formation_energy_eV_per_atom": -1.421, "energy_above_hull_meV_per_atom": 9, "cohesive_energy_eV_per_atom": 4.9, "band_gap_eV": 0.0, "states_at_fermi_level_per_eV_per_atom": 0.48, "unenhanced_sommerfeld_coefficient_mJ_per_K2_per_mol_of_atoms": 1.13, "density_g_per_cm3": 3.75, "volume_Å3_per_atom": 22.32, "magnetic_order": "ferromagnetic", "kind_of_order_is_decided_in_this_method": false, "net_moment_μB_per_formula_unit": 0.92, "formation_energy_with_spin_orbit_eV_per_atom": -1.4, "band_gap_with_spin_orbit_eV": 0.0, "states_at_fermi_level_with_spin_orbit_per_eV_per_atom": 0.49, "dimensions_of_bonding": 3, "is_polar": false, "nearest_neighbours_Å": {"Ti–S": 2.43, "Pb–S": 2.9}, "neighbours": {"Pb": "6 S at 2.90 Å", "Ti1": "6 S at 2.44 Å [TiS₆ octahedron]", "Ti2": "6 S (2 at 2.43 and 4 at 2.45 Å) [TiS₆ octahedron]", "S1": "3 Ti at 2.43 Å", "S2": "3 Ti (1 at 2.44 and 2 at 2.45 Å) and 1 Pb at 2.90 Å"}, "shortest_distances_of_other_pairs_Å": {"Ti–Ti": 3.44}, "lowest_mixture_of_other_formulas": [{"formula": "PbTi6S12", "space_group": "C2/m", "share_of_atoms": 0.731, "formation_energy_eV_per_atom": -1.45, "structure_is_by_analogy": true}, {"formula": "Ti2S3", "space_group": "Cc", "share_of_atoms": 0.192, "formation_energy_eV_per_atom": -1.641, "structure_is_by_analogy": true}, {"formula": "PbS", "space_group": "Fm-3m", "share_of_atoms": 0.077, "formation_energy_eV_per_atom": -0.666, "structure_is_from": "the Materials Project"}], "energy_above_that_mixture_meV_per_atom": 6}, "structure": {"cell": {"a": 6.88, "c": 21.235}, "sites": [["Pb", "3a", 0, 0, 0], ["Ti", "3b", 0, 0, 0.5], ["Ti", "9d", 0.5, 0, 0.5], ["S", "6c", 0, 0, 0.2328], ["S", "18h", 0.1657, 0.8343, 0.5675]], "relaxed_in": "r²SCAN", "before_relaxation": {"source": "a calculated one from the Alexandria database", "space_group": "R-3m", "cell": {"a": 6.855, "c": 21.497}, "sites": [["Pb", "3a", 0, 0, 0], ["Ti", "3b", 0, 0, 0.5], ["Ti", "9d", 0.5, 0, 0.5], ["S", "6c", 0, 0, 0.2327], ["S", "18h", 0.1656, 0.8344, 0.5676]]}}, "notes_on_the_results": {"notes": ["Through its 6 S, Pb shares edges with 6 Ti, and corners with 6 Ti. Through its 6 S, Ti1 shares edges with 6 Ti, and corners with 6 Pb. Through its 6 S, Ti2 shares edges with 2 Pb and 6 Ti.", "The crystal lies 9 meV per atom above another structure of this formula, one built by analogy with a form of FeTi₄S₈, in space group C2/m. That structure has a formation energy of −1.430 eV per atom and 22.5 Å³ per atom, and is listed with 13 atoms in its primitive cell. On its own mesh of k-points, that structure's gap is zero in r²SCAN.", "The relaxed crystal is itself among the listed phases, one from Alexandria.", "The magnetic order is undecided, since the lowest states are too close to rank with confidence."]}, "run_times": {"relaxation_and_ground_state": ["The learned potential PET-MAD, first guess at the structure, which DFT may not use (13 atoms): 13 s on 4 vCPUs (Intel Xeon).", "r²SCAN single point, 7 runs (13 atoms): from 10 s (100 k-points, light settings) to 25 s (50 k-points, spin-polarised, light settings) on 4 vCPUs (Intel Xeon), summing to 2.3 min.", "r²SCAN single point, 4 runs (spin-polarised): from 11 s (26 atoms, 50 k-points, light settings) to 31 s (26 atoms, 200 k-points) on 16 vCPUs (Intel Xeon), summing to 77 s.", "r²SCAN relaxation, 2 runs (13 atoms, 196 k-points, spin-polarised, 4 steps): 16 to 20 s each on 16 vCPUs (Intel Xeon).", "r²SCAN single point, 2 runs (26 atoms, 64 k-points, spin-polarised, light settings): 69 s to 3.7 min each on 16 vCPUs (Intel Xeon).", "r²SCAN single point with band energies (13 atoms, 400 k-points, bands at 94 k-points, spin-polarised): 34 s on 16 vCPUs (Intel Xeon).", "r²SCAN single point with density of states (13 atoms, 108 k-points, 864-point k-mesh for the density of states, spin-polarised): 22 s on 16 vCPUs (Intel Xeon).", "r²SCAN+SOC single point with density of states (13 atoms, 108 k-points, 864-point k-mesh for the density of states): 50 s on 16 vCPUs (Intel Xeon).", "Together these used 2.4 vCPU-hours."]}}